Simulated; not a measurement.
{"formula": "Au6In2Sn", "space_group": "C2/m", "property": "electric field gradients and quadrupole couplings", "method": {"name": "r²SCAN", "program": "dft", "known_error": "These runs use's own PAW data, which differ from the ground state's."}, "notes": ["The gradients are for atoms at rest. Vzz is the tensor's principal value of largest size. A coupling is the size of eQVzz/h, for the isotope's tabulated quadrupole moment Q (Stone, IAEA, INDC(NDS)-0833, 2021). A site's number counts its element's sites in the structure's order.", "Spin–orbit coupling is left out, which can move the gradients at and beside Au, In and Sn. In our tests it moved some heavy elements' by next to nothing, and Bi's in Bi₂Se₃ by over half."], "caution": "Some of these results are doubtful; see the notes after them.", "structure": {"cell": {"a": 4.897, "b": 17.069, "c": 4.901, "beta": 118.35}, "sites": [["Au", "4i", 0.3345, 0, 0.1661], ["Au", "8j", 0.1663, 0.1648, 0.332], ["In", "4g", 0, 0.3291, 0], ["Sn", "2c", 0, 0, 0.5]], "relaxed_in": "r²SCAN", "starting_structure": "a calculated one from the Alexandria database"}, "values": {"sites": {"Au1": {"Vzz_1e21_V_per_m2": 16.9, "asymmetry": 0.93, "Vzz_axis": "along b", "isotope": "197Au", "quadrupole_coupling_size_MHz": 223, "highest_NQR_line_MHz": 127}, "Au2": {"Vzz_1e21_V_per_m2": 19.8, "asymmetry": 0.46, "Vzz_axis": "along b", "isotope": "197Au", "quadrupole_coupling_size_MHz": 263, "highest_NQR_line_MHz": 136}, "In": {"Vzz_1e21_V_per_m2": 20.2, "asymmetry": 0.31, "isotope": "115In", "quadrupole_coupling_size_MHz": 377, "highest_NQR_line_MHz": 62.4}, "Sn": {"Vzz_1e21_V_per_m2": 19.6, "asymmetry": 0.58}}}, "ground_state": {"method": "r²SCAN", "program": "dft", "energy_above_hull_meV_per_atom": 39, "magnetic_order": "none"}, "notes_on_the_results": {"notes": ["By Löwdin's projections in the DFT code, Au1's d orbitals hold 9.71 electrons, and dxy + dx²−y² − (dxz + dyz)/2 − dz² is −0.07, with z along the axis of Vzz; Au2's d orbitals hold 9.71 electrons, and dxy + dx²−y² − (dxz + dyz)/2 − dz² is −0.05, with z along the axis of Vzz. These counts move charge from anions to cations, so they compare only between sites with like neighbours, and to about 0.03 electron. A positive imbalance makes Vzz more positive, but uneven p orbitals, which aren't counted, often outweigh it.", "The gradient at Au1 and Au2 is less sure than the known error says. Those of linear gold(I) were 11 to 38% too small, and those of square-planar gold(III) up to 1.9 mm/s off, most of all where the measured one is near zero.", "At In and Sn, a coarser mesh of k-points may change the gradient by up to a quarter, or by 0.04 × 10²¹ V/m² where it is small.", "Where the asymmetry is near 1, Vzz's sign and axis say little."]}, "run_times": {"this_property": ["r²SCAN single point with electric field gradients (9 atoms, 2,560 k-points): 46 s on 16 vCPUs (Intel Xeon).", "r²SCAN single point with electric field gradients on a coarser k-mesh as a check (9 atoms, 1,260 k-points): 81 s on 16 vCPUs (Intel Xeon).", "r²SCAN single point (9 atoms, 480 k-points): 17 s on 16 vCPUs (AMD EPYC).", "Together these used 38 vCPU-minutes."]}}